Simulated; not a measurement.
{"material": "amorphous B₅₁Si₄₉ oxynitride with 30% N", "nominal_atomic_percent": {"B": 20.26, "N": 18.08, "O": 42.19, "Si": 19.46}, "how_its_cells_were_made": "The learned potential PET-MAD-S 1.6 cooled 6 melts of about 99 atoms (starting temperature 3700 to 4400 K) at 100 to 120 K/ps, with its pressure corrected to DFT's, to 45% of their starting temperature, and then to 300 K in a few ps. VASP, in r²SCAN+rVV10 without spin, then relaxed each glass's atoms and volume at 0 K. Springs kept the hot anions from pairing. So fast a quench leaves more disorder than a real glass has, and the composition may really crystallise or unmix.", "caution": "Some of these results are doubtful; see the notes after them.", "cells": 6, "density": {"method": "The volume that VASP's r²SCAN+rVV10 gave after the learned potential's quench.", "known_error": "It was 4% from the measured density (root mean square) in 45 oxide glasses and dense films.", "g_per_cm3": 2.18}, "thermal_conductivity": {"method": "Calculated by the harmonic theory of Allen and Feldman, in r²SCAN+rVV10 without spin, by our plane-wave PAW DFT code. That relaxed each cell's atoms again at its volume, to 0.003 eV/Å, and found its force constants by perturbation theory, at 500 eV and Γ. They were interpolated to 4×4×4 wavevectors, with the long-ranged forces of the Born charges. A mode's diffusivity sums its couplings to the others by the heat flux, and we gave that sum's delta function a Gaussian's standard deviation of 1.9 to 2 meV, which is four spacings of the lower half of the modes. The modes have Bose–Einstein statistics, and the structure is frozen at every temperature. Anharmonicity, the long free paths of sound waves, any electrons' heat and a film's interfaces are left out.", "known_error": "It usually reads low, and it failed its check on films. For about 55 bulk oxide glasses at room temperature, it gave a median 0.8 of the measured value, and 0.65 to 1.1 for eight in ten. About a quarter of those were measured as diffusivities, which we multiplied by our own heat capacities. For 19 oxide and nitride films the median was 0.8 too, but that range was 0.5 to 1.6, and it predicted the changes between one laboratory's films no better than assuming none. In–Zn and In–Ga–Zn oxides read 0.45 to 0.75, and no oxide of Hf or Zr could be checked. Other temperatures are nearly unchecked, and the cold values can be much lower still, as Si₃N₄'s was at 100 K.", "numerical_tests": "In tests on three to fourteen oxide cells each, other k-points, a higher cutoff or HSE06 moved the value at 300 K by under 2%. Twice the atoms moved Al₂O₃'s by 2%, and SiO₂'s by −1 ± 8%. VASP's force constants, with our own sum, agreed within 3% in two cells.", "at_300_k_w_per_m_k": 0.804, "its_standard_error_over_the_cells": 0.02, "by_cell_at_300_k_w_per_m_k": {"1": 0.816, "2": 0.795, "3": 0.704, "4": 0.813, "5": 0.887, "6": 0.809}, "thermal_diffusivity_at_300_k_mm2_per_s": 0.472, "by_temperature_w_per_m_k": {"100 K": 0.361, "150 K": 0.518, "200 K": 0.638, "250 K": 0.731, "300 K": 0.804, "400 K": 0.911, "500 K": 0.982, "600 K": 1.03}}, "minimum_thermal_conductivity": {"method": "Cahill and Pohl's formula, for comparison, with the speeds of sound from Voigt's averages of VASP's r²SCAN+rVV10 elastic constants. For those a learned potential proposed how the ions follow a strain.", "known_error": "For about 75 oxides and nitrides, the value at 300 K was a median 1.0 times the measured one, and 0.7 to 1.6 for eight in ten. Such cells' Young's moduli average about a fifth under the measured ones, so the speeds are probably a tenth low.", "longitudinal_and_transverse_speeds_km_per_s": [6.29, 3.6], "at_300_k_w_per_m_k": 1.1, "at_high_temperature_w_per_m_k": 1.4}, "thermodynamics": {"method": "Our harmonic sums over the same r²SCAN+rVV10 modes of our DFT code, at constant volume.", "known_error": "They weren't checked against measurements. They leave out anharmonicity, expansion, the glass transition and the configurational entropy.", "heat_capacity_j_per_g_k": {"100 K": 0.252, "150 K": 0.406, "200 K": 0.546, "250 K": 0.671, "300 K": 0.78, "400 K": 0.955, "500 K": 1.08, "600 K": 1.17}, "vibrational_entropy_at_300_k_j_per_k_and_mole_of_atoms": 11.8, "zero_point_energy_mev_per_atom": 121.0}, "vibrations": {"method": "Our sums over the same harmonic r²SCAN+rVV10 modes and Allen–Feldman diffusivities of our DFT code, with the cells pooled. A participation ratio is 1 where all atoms share a mode's energy equally.", "known_error": "They weren't checked against measurements. In four cells of various glasses, VASP's wavenumbers agreed within about 5 cm⁻¹ (root mean square). So small a cell describes the lowest band poorly, and overstates a localised mode's participation ratio.", "columns": ["per cent of the modes", "their mean diffusivity in mm²/s", "per cent of the conductivity at 300 K", "their mean participation ratio at Γ", "per cent of the infrared intensity at Γ, by the Born charges of every cell"], "by_wavenumber_per_cm": {"0 to 100": [4.4, 0.875, 15.3, 0.39, 0.0], "100 to 200": [9.8, 0.662, 24.9, 0.42, 0.1], "200 to 300": [9.7, 0.544, 18.7, 0.43, 0.4], "300 to 400": [10.1, 0.473, 15.3, 0.44, 1.8], "400 to 500": [9.6, 0.367, 9.7, 0.42, 3.8], "500 to 600": [7.1, 0.287, 4.7, 0.38, 3.1], "600 to 700": [8.2, 0.27, 4.2, 0.29, 3.2], "700 to 800": [6.7, 0.295, 3.0, 0.33, 4.4], "800 to 900": [6.3, 0.211, 1.6, 0.25, 9.1], "900 to 1000": [6.0, 0.157, 0.8, 0.17, 10.1], "1000 to 1100": [5.9, 0.176, 0.7, 0.17, 14.9], "1100 to 1200": [4.2, 0.166, 0.4, 0.16, 10.0], "1200 to 1300": [3.9, 0.191, 0.3, 0.13, 14.4], "1300 to 1400": [4.0, 0.294, 0.3, 0.15, 11.9], "1400 to 1500": [2.6, 0.263, 0.1, 0.11, 8.0], "1500 to 1600": [0.9, 0.149, 0.0, 0.06, 2.1], "1600 to 1700": [0.1, 0.002, 0.0, 0.04, 0.0], "1800 to 1900": [0.2, 0.043, 0.0, 0.02, 0.8], "1900 to 2000": [0.3, 0.032, 0.0, 0.02, 1.4], "2000 to 2100": [0.1, 0.036, 0.0, 0.02, 0.4]}}, "dielectric_response": {"method": "Perturbation theory in r²SCAN+rVV10 by our DFT code, on a shifted 2×2×2 mesh, with the ions' part from the harmonic modes at Γ. One soft mode can dominate that part in a cell, so these are medians over every cell.", "known_error": "These weren't themselves checked against measurements. In 356 oxide cells both constants were a median 2% above those of a method in VASP, whose static constant erred by about 25% against measured oxides. That one was 1.6 to 1.8 times too high for five of nine films with much La or Zr, and only 0.4 to 0.6 of the four highest measured constants, those of Nb₂O₅, SrTa₂O₆, LaLuO₃ and a bismuth borate.", "electronic_dielectric_constant": 2.52, "static_dielectric_constant": 4.35, "mean_born_charges_e": {"B": 2.11, "N": -1.95, "O": -1.67, "Si": 3.21}}, "notes_on_the_results": {"caution": ["In these cells, as last relaxed in r²SCAN+rVV10 by our DFT code, boron has only two neighbours within 2 Å at 9 of 120 sites. The learned potential's fast quench often leaves such atoms, which a real glass needn't have. In r²SCAN+rVV10, cells with them typically have a harmonic mode at 1,800 to 2,100 cm⁻¹, which cells without them lack."]}, "run_times": ["r²SCAN+rVV10 relaxation, perturbation theory with a field and Allen–Feldman sums in our DFT code, 6 runs (98 to 101 atoms): 291 to 423 s each on 16 vCPUs (AMD EPYC)."]}